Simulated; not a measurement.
{"formula": "LiSbOS", "space_group": "Pca2_1", "property": "relaxed structure and formation energy", "method": {"name": "r²SCAN+rVV10", "program": "dft", "known_error": "On layered crystals in our tests, it missed measured formation enthalpies by 0.08 eV per atom and volumes by 1.9% on average. Its competing phases and elements may have used any of our builds. Put on one zero, their energies agreed within 0.13 meV per atom in nine of ten, but about one magnetic run in fifty ended in another state."}, "notes": ["A learned potential took the relaxation's first steps, and DFT finished it. No distortion of lower symmetry was looked for, except any that an order of spins or orbitals brings, so the crystal may be unstable against one.", "The values with spin–orbit coupling rest on a further run, with no atom moved. All the others leave it out.", "The hull is built from a list of measured and predicted phases of these elements, in the same method. Most of those were relaxed by a learned potential and then loosely by DFT, which in a few left the potential's cell as it was.", "Our list of phases has no other structure of this formula, so none was compared.", "The gap in r²SCAN+rVV10 is typically 20 to 30% too narrow, by our tests."], "values": {"formation_energy_eV_per_atom": -1.26, "energy_above_hull_meV_per_atom": 38, "cohesive_energy_eV_per_atom": 3.85, "band_gap_eV": 1.63, "gap_is_direct": false, "least_direct_gap_eV": 1.64, "density_g_per_cm3": 3.96, "volume_Å3_per_atom": 18.53, "magnetic_order": "none", "formation_energy_with_spin_orbit_eV_per_atom": -1.254, "band_gap_with_spin_orbit_eV": 1.61, "least_direct_gap_with_spin_orbit_eV": 1.63, "dimensions_of_bonding": 2, "is_polar": true, "nearest_neighbours_Å": {"Sb–O": 1.92, "Li–O": 1.93, "Sb–S": 2.49}, "neighbours": {"Li": "3 O (1 at 1.93, 1 at 1.98 and 1 at 1.99 Å) and 1 S at 2.69 Å [LiO₃S, with angles of 91 to 120°]", "Sb": "1 O at 1.92 Å and 3 S (1 at 2.49, 1 at 2.56 and 1 at 3.04 Å) [SbOS₃, all to one side, with angles of 77 to 162°; 1 more S at 3.36 Å]", "O": "1 Sb at 1.92 Å and 3 Li (1 at 1.93, 1 at 1.98 and 1 at 1.99 Å)", "S": "3 Sb (1 at 2.49, 1 at 2.56 and 1 at 3.04 Å) and 1 Li at 2.69 Å"}, "shortest_distances_of_other_pairs_Å": {"Li–Li": 3.01, "Li–Sb": 3.24, "Sb–Sb": 3.99}, "lowest_mixture_of_other_formulas": [{"formula": "Li3SbO4", "space_group": "P2/c", "share_of_atoms": 0.5, "formation_energy_eV_per_atom": -2.068, "structure_is_from": "the Materials Project"}, {"formula": "LiSbS2", "space_group": "Pnma", "share_of_atoms": 0.25, "formation_energy_eV_per_atom": -0.792, "structure_is_from": "our own calculations"}, {"formula": "Sb2S3", "space_group": "Pnma", "share_of_atoms": 0.208, "formation_energy_eV_per_atom": -0.319, "structure_is_from": "the Materials Project"}, {"formula": "Sb", "share_of_atoms": 0.042}], "energy_above_that_mixture_meV_per_atom": 38}, "structure": {"cell": {"a": 5.817, "b": 9.221, "c": 5.526}, "sites": [["Li", "4a", 0.1295, 0.041, 0], ["Sb", "4a", 0.0023, 0.7041, 0.1203], ["O", "4a", 0.0754, 0.0945, 0.6556], ["S", "4a", 0.073, 0.7163, 0.6642]], "relaxed_in": "r²SCAN+rVV10", "before_relaxation": {"source": "a calculated one from the Open Quantum Materials Database", "space_group": "Pca2_1", "cell": {"a": 5.736, "b": 9.237, "c": 5.557}, "sites": [["Li", "4a", 0.135, 0.0458, 0], ["Sb", "4a", 0.0073, 0.7009, 0.1255], ["O", "4a", 0.0625, 0.0941, 0.6572], ["S", "4a", 0.0531, 0.7019, 0.661]]}}, "notes_on_the_results": {"notes": ["Through its 3 O and 1 S, Li shares an edge with 1 Sb, and corners with 6 Li (Li–O–Li 100 to 111°) and 4 Sb. Through its 1 O and 3 S, Sb shares edges with 1 Li and 2 Sb, and corners with 4 Li and 2 Sb (Sb–S–Sb 162°).", "The strongest bonds, judged by their lengths, form layers, and the shortest contact between those is Sb–S at 3.91 Å.", "The formation energy is relative to bcc Li, rhombohedral Sb, O₂ molecules and orthorhombic S₈.", "No moments survive from a start with parallel spins.", "The band gap is indirect, from the zone-boundary point k = (0.5, 0.5, 0) to a point near k = (0.49, 0.02, 0.01). The least direct gap lies at a point near k = (0.5, 0.5, 0). Here k is in the reciprocal axes of the conventional cell."]}, "run_times": {"relaxation_and_ground_state": ["The learned potential PET-MAD, first guess at the structure, which DFT may not use (16 atoms): 9 s on 4 vCPUs (AMD EPYC).", "r²SCAN+rVV10 single point, 2 runs (16 atoms): 10 s (24 k-points) and 30 s (36 k-points, spin-polarised) on 4 vCPUs (Intel Xeon).", "r²SCAN+rVV10 relaxation, 2 runs (16 atoms): 10 s (120 k-points, 2 steps) and 11 s (36 k-points, 10 steps) on 16 vCPUs (Intel Xeon).", "r²SCAN+rVV10 single point with band energies, 2 runs (16 atoms, 36 k-points): 8 s (bands at 73 k-points) and 9 s (bands at 36 k-points) on 16 vCPUs.", "r²SCAN+rVV10 single point with band energies, 2 runs (16 atoms, 36 k-points): 26 s (bands at 24 k-points) and 28 s (bands at 5 k-points) on 4 vCPUs (Intel Xeon).", "r²SCAN+rVV10+SOC single point with band energies (16 atoms, 24 k-points, bands at 15 k-points): 19 s on 16 vCPUs (Intel Xeon).", "Together these used 22 vCPU-minutes."]}}